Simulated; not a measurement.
{"formula": "SrAgAu10", "space_group": "Pmmm", "property": "relaxed structure and formation energy", "method": {"name": "r²SCAN", "program": "dft", "known_error": "On alloys and other crystals with few anions or none in our tests, it missed measured formation enthalpies by 0.05 eV per atom and volumes by 1.5% on average. Its competing phases and elements may have used any of our builds. Put on one zero, their energies agreed within 0.13 meV per atom in nine of ten, but about one magnetic run in fifty ended in another state."}, "notes": ["A learned potential took the relaxation's first steps, and DFT finished it. No distortion of lower symmetry was looked for, except any that an order of spins or orbitals brings, so the crystal may be unstable against one.", "The values with spin–orbit coupling rest on a further run, with no atom moved. All the others leave it out.", "The hull is built from a list of measured and predicted phases of these elements, in the same method. Most of those were relaxed by a learned potential and then loosely by DFT, which in a few left the potential's cell as it was.", "In our tests the cohesive energies of 22 transition metals missed by 0.4 eV per atom on average, and a compound carries its elements' errors in proportion.", "The states at the Fermi level are averaged over about 0.1 eV.", "A label such as Au1 counts that element's sites, in the structure's order.", "The formation energy is relative to fcc Sr (ferromagnetic in r²SCAN, unlike the real metal; the moments lower that metal by about 8 meV per Sr atom), fcc Ag and fcc Au.", "Our list of phases has no other structure of this formula, so none was compared."], "structure": {"cell": {"a": 4.642, "b": 5.553, "c": 9.564}, "sites": [["Sr", "1a", 0, 0, 0], ["Ag", "1g", 0, 0.5, 0.5], ["Au", "1d", 0.5, 0, 0.5], ["Au", "1f", 0.5, 0.5, 0], ["Au", "2q", 0, 0, 0.3431], ["Au", "2r", 0, 0.5, 0.1907], ["Au", "4v", 0.5, 0.2471, 0.2485]], "relaxed_in": "r²SCAN", "before_relaxation": {"source": "a calculated one from the Alexandria database", "space_group": "Pmmm", "cell": {"a": 4.713, "b": 5.557, "c": 9.707}, "sites": [["Sr", "1a", 0, 0, 0], ["Ag", "1g", 0, 0.5, 0.5], ["Au", "1d", 0.5, 0, 0.5], ["Au", "1f", 0.5, 0.5, 0], ["Au", "2q", 0, 0, 0.3441], ["Au", "2r", 0, 0.5, 0.188], ["Au", "4v", 0.5, 0.2473, 0.2487]]}}, "values": {"formation_energy_eV_per_atom": -0.221, "energy_above_hull_meV_per_atom": 41, "cohesive_energy_eV_per_atom": 3.46, "band_gap_eV": 0.0, "states_at_fermi_level_per_eV_per_atom": 0.24, "unenhanced_sommerfeld_coefficient_mJ_per_K2_per_mol_of_atoms": 0.57, "density_g_per_cm3": 14.58, "volume_Å3_per_atom": 20.55, "magnetic_order": "none", "formation_energy_with_spin_orbit_eV_per_atom": -0.227, "band_gap_with_spin_orbit_eV": 0.0, "states_at_fermi_level_with_spin_orbit_per_eV_per_atom": 0.26, "dimensions_of_bonding": 3, "is_polar": false, "nearest_neighbours_Å": {"Au–Au": 2.74, "Ag–Au": 2.96, "Sr–Au": 3.28}, "neighbours": {"Sr": "18 Au at 3.28 to 3.62 Å", "Ag": "18 Au (6 at 2.96 to 3.16 and 12 at 3.62 to 3.63 Å)", "Au1": "8 Au (4 at 2.76 and 4 at 2.77 Å) and 4 Ag at 3.62 Å [distorted icosahedron]", "Au2": "8 Au (4 at 2.76 and 4 at 2.95 Å) and 4 Sr at 3.62 Å", "Au3": "9 Au at 2.76 to 3.14 Å, 2 Ag at 3.16 Å and 1 Sr at 3.28 Å", "Au4": "8 Au (4 at 2.77, 2 at 2.95 and 2 at 3.14 Å), 1 Ag at 2.96 Å and 2 Sr at 3.32 Å", "Au5": "8 Au at 2.74 to 2.84 Å, 2 Sr at 3.59 Å and 2 Ag at 3.63 Å [distorted icosahedron]"}, "lowest_mixture_of_other_formulas": [{"formula": "SrAu5", "space_group": "P6/mmm", "share_of_atoms": 0.5, "formation_energy_eV_per_atom": -0.482, "structure_is_from": "the Materials Project"}, {"formula": "AgAu8", "space_group": "I4/mmm", "share_of_atoms": 0.3, "formation_energy_eV_per_atom": -0.028, "structure_is_from": "Alexandria"}, {"formula": "AgAu3", "space_group": "Pm-3m", "share_of_atoms": 0.2, "formation_energy_eV_per_atom": -0.06, "structure_is_from": "the Materials Project"}], "energy_above_that_mixture_meV_per_atom": 41}, "notes_on_the_results": {"notes": ["No lower state came from starting with parallel spins."]}, "run_times": {"relaxation_and_ground_state": ["The learned potential PET-MAD, first guess at the structure, which DFT may not use (12 atoms): 13 s on 4 vCPUs (AMD EPYC).", "r²SCAN single point, 4 runs (12 atoms): from 17 s (40 k-points, spin-polarised) to 47 s (144 k-points, spin-polarised, light settings) on 4 vCPUs (Intel Xeon), summing to 1.9 min.", "r²SCAN single point (12 atoms, 378 k-points): 11 s on 16 vCPUs (AMD EPYC).", "r²SCAN relaxation (12 atoms, 150 k-points, 6 steps): 11 s on 16 vCPUs (AMD EPYC).", "r²SCAN single point with band energies (12 atoms, 180 k-points, bands at 170 k-points): 19 s on 16 vCPUs (AMD EPYC).", "r²SCAN single point with density of states (12 atoms, 96 k-points, 768-point k-mesh for the density of states): 11 s on 16 vCPUs (Intel Xeon).", "r²SCAN+SOC single point with density of states (12 atoms, 96 k-points, 768-point k-mesh for the density of states): 47 s on 16 vCPUs (AMD EPYC).", "Together these used 35 vCPU-minutes."]}}